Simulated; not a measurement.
{"formula": "Y2Au3Al6", "space_group": "P-62m", "property": "Bader charges", "method": {"name": "r²SCAN, with Bader's analysis of an all-electron density by linearised augmented plane waves (LAPW), on the structure that was relaxed by PAW", "program": "The DFT code, after a first analysis in the DFT code", "known_error": "LAPW is used since a first analysis by PAW showed a very flat density between the atoms. There a small change of the density can create, remove or multiply the electrons outside the atoms, and the DFT code warns that even a small error or strain can change an atom's charge by over 1 e. We give no figure for LAPW's own error, and these values are for one functional, one volume and one k-mesh, and for its default basis. A larger basis can still change or remove a faint maximum."}, "notes": ["Sites are numbered by element in the order of the structure's list, and are given only where an element's atoms differ by 0.05 e or more.", "A Bader charge is not an oxidation state: in a salt it's usually smaller, and in an alloy it also counts how the atoms share the space.", "Our own script averages the atoms' charges, and gives any maximum of the density on a bond between two like atoms of a non-metal or metalloid to those atoms.", "Electrons between the atoms, as in an electride, count as an atom's unless the density has a maximum there.", "The values leave out spin–orbit coupling."], "structure": {"cell": {"a": 7.727, "c": 4.191}, "sites": [["Y", "2c", "1/3", "2/3", 0], ["Au", "3g", 0.3728, 0, 0.5], ["Al", "3f", 0.1946, 0, 0], ["Al", "3g", 0.6983, 0, 0.5]], "relaxed_in": "r²SCAN", "starting_structure": "a calculated one from the Alexandria database"}, "values": {"mean_charges_e": {"Y": 1.79, "Au": -3.48, "Al": 1.14}, "charges_of_unlike_sites_e": {"Al1": 0.9, "Al2": 1.38}, "mean_basin_volumes_Å3": {"Y": 16.3, "Au": 37.5, "Al": 11.9}}, "ground_state": {"method": "r²SCAN", "program": "dft", "energy_above_hull_meV_per_atom": 33, "magnetic_order": "none"}, "notes_on_the_results": {"notes": ["LAPW finds no maxima of the density that belong to no atom, but a small change of the density could create some.", "A run by PAW on the same build, with a cutoff of 700 eV, has no electrons outside the atoms, and the same charges within 0.01 e."]}, "run_times": {"this_property": ["r²SCAN single point with Bader charges (11 atoms, 588 k-points): 49 s on 4 vCPUs (AMD EPYC).", "r²SCAN all-electron LAPW single point with Bader charges (11 atoms, 588 k-points): 3.9 min on 4 vCPUs (Intel Xeon).", "r²SCAN single point with Bader charges (11 atoms, 588 k-points, 700 eV cutoff): 36 s on 4 vCPUs (Intel Xeon).", "Together these used 21 vCPU-minutes."]}}